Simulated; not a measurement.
{"formula": "La3MgAlS7", "space_group": "P6_3", "property": "point defect", "of": {"defect": "F on S's site", "site": ["S", "6c", 0.1031, 0.5833, 0.2743]}, "method": {"name": "HSE06 supercell at one k-point, with the atoms held where r²SCAN left them after a search in PBEsol, and corrected for its size", "program": "VASP 6.6.1, with our DFT code for the band gap and the permittivities, and pydefect 0.10.1 for the correction"}, "notes": ["Only the nearest neighbours are listed, so longer bonds may be left out.", "The remaining notes are on the crystal's structure and ground state.", "The gap in r²SCAN is typically 20 to 30% too narrow, by our tests."], "caution": "Some of these results are doubtful; see the notes after them.", "values": {"host_band_gap_eV": 3.37, "stable_charges": [1, -1], "transition_levels": [{"charges": "+1/-1", "above_valence_band_eV": 3.02, "below_conduction_band_eV": 0.35}]}, "structure": {"cell": {"a": 10.251, "c": 6.116}, "sites": [["La", "6c", 0.1396, 0.376, 0], ["Mg", "2a", 0, 0, 0.2909], ["Al", "2b", "1/3", "2/3", 0.4201], ["S", "2b", "1/3", "2/3", 0.7834], ["S", "6c", 0.0886, 0.234, 0.5473], ["S", "6c", 0.1031, 0.5833, 0.2743]], "relaxed_in": "r²SCAN", "starting_structure": "a calculated one from the Materials Project"}, "ground_state": {"method": "r²SCAN", "program": "our DFT code", "energy_above_hull_meV_per_atom": 0, "magnetic_order": "none"}, "notes_on_the_results": {"notes": ["Charges from +1 to −1 were calculated, in a supercell of 48 atoms whose images lie 10.3 Å apart. There, at one mean-value k-point, away from Γ, VASP relaxed 13 defect structures with PBEsol, and then, with r²SCAN, the best at each charge that the defect held. A relaxation stops, often at its first step in the second functional, once it is predicted to gain under 4 meV more in the first or 8 meV in the second, and that gain is counted. One that runs out of steps may have up to 50 meV left. The size correction (after Kumagai and Oba) uses a static permittivity of 15.4 to 20.0 by axis. Of three sites it is on the one that is lowest at a charge of +1, by 0.29 and 0.33 eV in PBEsol. Its other charges were started only there, and on another site its levels may differ.", "VASP then ran HSE06 on four of the defect's structures and on the perfect cell, with the atoms held. Those are the states that were stable in r²SCAN or might become so, and the hybrid hasn't tested any other charge. The valence-band top is the perfect cell's highest level, moved by r²SCAN's step from its k-point to the true top, and the gap of 3.4 eV is HSE06's by our DFT code.", "As the Fermi level rises through the gap, the defect's charge goes from +1 to −1. (+1/−1) lies 3.02 eV above the valence-band top and 0.35 eV below the conduction-band bottom. It takes more than one electron at once (negative U), and there the charge 0 lies 0.17 eV higher.", "Counting from the valence-band top, the study from r²SCAN's energies, in the same gap, has (+1/−1) at 3.02 eV.", "At a charge of +1, it has 1 Al at 1.79 Å and 2 La at 2.79 to 2.86 Å, where S had 1 Al at 2.25 Å and 3 La at 2.87 to 3.05 Å (of which 1 La is now 3.77 Å away), and lies 0.6 Å off the site. At a charge of −1, it has 2 La at 2.29 to 2.34 Å, where S had 1 Al at 2.25 Å and 3 La at 2.87 to 3.05 Å (of which 2 La are now 3.51 to 4.70 Å away and 1 Al is now 3.46 Å away), and lies 1.9 Å off the site.", "Much of the conduction-band bottom lies on La, whose 4f levels r²SCAN misplaces, so the defect's levels are less sure than usual.", "HSE06 often makes so wide a gap too narrow, by a few tenths of an eV or, in the widest, by over 2 eV, so levels may lie further from one edge or both than is given, and one just inside the true gap may be missed."], "on_the_method": {"known_error": "Twenty donors' levels were 0.13 eV from measured ones on average, but the eight deeper than 0.1 eV were 0.3 off and the worst 1.2."}}, "run_times": {"this_property": ["Our DFT code, r²SCAN single point (24 atoms, 36 k-points): 25 s on 4 vCPUs (Intel Xeon).", "Our DFT code, HSE06 single point with band energies (24 atoms, 36 k-points, bands at 1 k-point): 2.5 min on 32 vCPUs (Intel Xeon).", "Our DFT code, r²SCAN single point with band energies (24 atoms, 45 k-points, bands at 4 k-points): 27 s on 4 vCPUs (Intel Xeon).", "Our DFT code, r²SCAN DFPT Γ-point phonons, permittivity and Born charges with their ground state (24 atoms, 36 k-points, further k-points of its own for the field's response): 2.2 min on 16 vCPUs (AMD EPYC).", "pydefect, finite-size charge corrections, 21 runs: 1 to 3 s each on 4 vCPUs, summing to 40 s.", "Its runs, timed or not, include those on the perfect crystal, and the semilocal search for the defect's structures."]}}